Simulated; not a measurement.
{"formula": "AlH2P3O10", "space_group": "P2_1/c", "property": "spin–orbit splittings at the band edges", "method": {"name": "r²SCAN with spin–orbit coupling", "program": "dft", "known_error": "In our tests on 11 semiconductors with no atom heavier than tellurium, r²SCAN's split-off energies were typically 5% under the measured ones (in Carrier and Wei, arXiv:cond-mat/0403409), while its gaps are usually too narrow, and its spin splittings have had only one test against measurement (Sakano et al., arXiv:1205.3005)."}, "notes": ["The bands, and so the gap, were made self-consistent with spin–orbit coupling, with no atom moved.", "The crystal has an inversion, which with time reversal keeps every level twofold, so no band's spins are split.", "Coordinates of k are in the reciprocal axes of the conventional cell.", "The remaining notes are on the crystal's structure and ground state.", "The gap in r²SCAN is typically 20 to 30% too narrow, by our tests."], "structure": {"cell": {"a": 7.256, "b": 8.545, "c": 12.379, "beta": 113.17}, "sites": [["Al", "4e", 0.245, 0.0654, 0.2058], ["H", "4e", 0.2333, 0.1341, 0.4459], ["H", "4e", 0.2595, 0.6805, 0.8908], ["P", "4e", 0.1428, 0.1152, 0.7938], ["P", "4e", 0.2083, 0.6157, 0.4783], ["P", "4e", 0.3567, 0.1105, 0.6384], ["O", "4e", 0.0131, 0.1422, 0.0829], ["O", "4e", 0.0767, 0.5787, 0.7474], ["O", "4e", 0.1983, 0.2145, 0.3108], ["O", "4e", 0.2101, 0.0804, 0.5098], ["O", "4e", 0.2265, 0.0379, 0.7066], ["O", "4e", 0.2635, 0.0327, 0.9153], ["O", "4e", 0.2899, 0.5796, 0.6063], ["O", "4e", 0.3299, 0.7447, 0.9603], ["O", "4e", 0.394, 0.2197, 0.1703], ["O", "4e", 0.459, 0.5121, 0.8315]], "relaxed_in": "r²SCAN", "starting_structure": "a measured one from the Crystallography Open Database"}, "values": {"r²SCAN_gap_without_the_coupling_eV": 6.75, "r²SCAN_gap_with_the_coupling_eV": 6.75, "valence_top_at": "near k = (0.25, 0, −0.33)", "conduction_bottom_at": "Γ", "valence_spin_splitting_meV": 0, "valence_spin_splitting_coefficient_α_eV_Å": 0, "conduction_spin_splitting_meV": 0, "conduction_spin_splitting_coefficient_α_eV_Å": 0}, "ground_state": {"method": "r²SCAN", "program": "dft", "energy_above_hull_meV_per_atom": 0, "magnetic_order": "none"}, "notes_on_the_results": {"notes": ["Without the coupling, neither edge is a threefold level that lies clear of the other bands, so no split-off energy is given."]}, "run_times": {"this_property": ["r²SCAN+SOC single point with band energies (64 atoms, 18 k-points, with a search for the band edges over many further k-points): 55 s on 16 vCPUs (AMD EPYC)."]}}